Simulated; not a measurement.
{"formula": "BaB4S7", "space_group": "Pmn2_1", "property": "Pockels effect", "method": {"name": "r²SCAN perturbation theory for χ⁽²⁾, the Raman tensors, the Born charges and the vibrations at Γ, in a clamped cell at 0 K and at low optical frequency", "program": "The DFT code, with our own scripts for combining those by Veithen, Gonze and Ghosez's formula", "known_error": "In our tests on ten bulk crystals with gaps over 1.5 eV in r²SCAN, a main entry was typically 16% from the measured one and 0.6 to 1.3 times it, but three or four times off against films of AlN and GaN, and other entries were rougher."}, "notes": ["r is in Voigt's notation, with x, y and z along a, b and c. Symmetry gives the entries that aren't listed, and all change sign in the inverted crystal.", "Each largest value is over all polarisations of the light and directions of the field. The field's sense, which isn't given, is the one that makes r positive, and its parts' signs follow that.", "A field E changes the refractive index n by −n³rE/2.", "The remaining notes are on the crystal's structure and ground state.", "The gap in r²SCAN is typically 20 to 30% too narrow, by our tests."], "values": {"largest_r_pm_per_V": 1.49, "largest_n3r_pm_per_V": 22.1, "largest_n3r_over_the_permittivity_along_the_field_pm_per_V": 2.25, "of_the_largest_r": {"light_polarised": "along c", "field": "along c", "electrons_part_pm_per_V": 1.93, "ions_part_pm_per_V": -0.44, "clamped_permittivity_along_the_field": 9.83, "vibrations_that_give_most": [{"frequency_cm-1": 525, "part_pm_per_V": -0.31, "kinetic_energy": "76% on B and 24% on S"}, {"frequency_cm-1": 656, "part_pm_per_V": -0.29, "kinetic_energy": "82% on B and 18% on S"}, {"frequency_cm-1": 62, "part_pm_per_V": 0.18, "kinetic_energy": "85% on Ba and 14% on S"}]}, "r_pm_per_V": {"r33": 1.49, "r51": -1.11, "r13": -0.67, "r23": -0.67, "r42": -0.51}, "electrons_parts_pm_per_V": {"r33": 1.93, "r51": -0.92, "r13": -0.94, "r23": -0.56, "r42": -0.54}, "ions_parts_pm_per_V": {"r33": -0.44, "r51": -0.19, "r13": 0.27, "r23": -0.11, "r42": 0.03}, "refractive_indices_for_light_polarised": {"along a": 2.427, "along b": 2.423, "along c": 2.458}}, "structure": {"cell": {"a": 13.388, "b": 5.581, "c": 5.38}, "sites": [["Ba", "2a", 0, 0.1987, 0], ["B", "4b", 0.1243, 0.6715, 0.4076], ["B", "4b", 0.248, 0.1761, 0.4302], ["S", "2a", 0, 0.8093, 0.5247], ["S", "4b", 0.1284, 0.7126, 0.0527], ["S", "4b", 0.1283, 0.3415, 0.5037], ["S", "4b", 0.2371, 0.8459, 0.5536]], "relaxed_in": "r²SCAN", "starting_structure": "a calculated one from the Alexandria database"}, "ground_state": {"method": "r²SCAN", "program": "dft", "energy_above_hull_meV_per_atom": 15, "magnetic_order": "none"}, "notes_on_the_results": {"notes": ["The electrons' response keeps r²SCAN's own gap, which is about 3.2 eV on its k-mesh, though a mesh can miss the band edges. The cell is clamped, as above its acoustic resonances, so the part that a piezoelectric strain adds is left out.", "The product n³r is largest for about the same light and field as r.", "The ratio of n³r to the clamped permittivity along the field is largest for about the same light and field as r."]}, "run_times": {"this_property": ["r²SCAN DFPT Raman tensors and χ⁽²⁾ with their ground state (24 atoms, 18 k-points, 50-point k-mesh for the density and further k-points of its own for the field's response): 2.1 min on 16 vCPUs (Intel Xeon).", "r²SCAN DFPT Γ-point phonons, permittivity and Born charges with their ground state (24 atoms, 24 k-points, further k-points of its own for the field's response): 55 s on 16 vCPUs (AMD EPYC).", "Together these used 49 vCPU-minutes."]}}